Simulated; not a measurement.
{"material": "amorphous SiO₂/largely crystalline HfO₂ with an oxide layer of 75% Li and 25% Ca", "family": "dipole layers between amorphous silica and largely crystalline hafnia", "design": {"dopant": "Li", "codopant": "Ca", "share": 25}, "added_cations_1e14_per_cm2": {"Ca": 1.81, "Li": 5.44}, "method": "Learned potentials made this structure. NEP89 quenched the two films, and PET-MAD relaxed them, and then, with every mass set to 25 u, melted the middle of the stack at 5000 K, held it at 3200 K for 4.5 ps, cooled it to 1400 K in 9 ps and then to 100 K, and relaxed it. r²SCAN at 500 eV (PAW, Γ point, dipole correction) then relaxed it for up to 12 steps, towards 0.12 eV/Å. Atoms tagged 0 stayed where the potentials put them, and those tagged 2 moved as one body. The undoped stacks' and crystalline oxides' values were calculated beforehand in the DFT code, with the same PAW files. A threshold shift is the vacuum step of a blank, which is the same stack with a layer of HfO₂, less this stack's.", "check_against_measurements": "This method missed its check: for six elements, differences between mean shifts were 0.32 V off, where 0.25 was allowed and predicting no change gives 0.44. That supports a large change's direction, and not its size. The other quantities are unchecked. No measured shift was compared for Ca. No measured shift was compared for Li.", "limits": "There is no silicon channel, gate metal or fixed charge, and the layer was put at the interface by hand. The potentials have no explicit long-range electrostatics. PET-MAD's energies favour large dipoles more than r²SCAN's do, so it probably exaggerates differences between layers. The slab's free faces can set its gap. The melt's height is fixed by an assumed volume for each oxide, which the added thickness mostly repeats.", "note": "This is one small glass. Its step scatters from glass to glass by 0.6 to 1.2 V, depending on the layer, so only the mean of many is a prediction. A state's shares are as the DFT code divides it among the atoms, and another division would give other shares.", "zero_of_the_shifts": "The blank only adds HfO₂ to HfO₂, which should shift nothing, yet its vacuum step lies 0.26 ± 0.05 V from that of the stack with no layer, for an unknown cause. So the zero of these shifts is unsure by about that much, and those from the blank were mostly more negative than the measured ones.", "threshold_shift_of_all_cells_V": {"mean": -0.872, "standard_error": 0.086, "cells": 127, "mean_from_the_stack_with_no_layer": -0.613}, "r2SCAN": {"vacuum_step_hafnia_less_silica_eV": 0.726, "slab_gap_eV": 3.468, "highest_filled_state_shares": {"Si": 0.0, "O": 0.95, "Hf": 0.05, "Li": 0.0, "Ca": 0.0}, "lowest_empty_state_shares": {"Si": 0.29, "O": 0.67, "Hf": 0.01, "Li": 0.02, "Ca": 0.01}, "threshold_shift_V": -2.131, "largest_force_left_eV_per_angstrom": 0.047, "dopants": {"Ca": {"effective_coordination_number": 4.65, "oxygen_bond_angstrom": 2.355, "share_of_its_oxygens_on_Si": 0.4, "share_of_its_oxygens_on_Hf": 0.8}, "Li": {"effective_coordination_number": 3.72, "oxygen_bond_angstrom": 2.016, "share_of_its_oxygens_on_Si": 0.48, "share_of_its_oxygens_on_Hf": 0.74}}, "Si_O_Si_bridges": 44, "oxygens_on_one_Si": 9, "O_O_bonds": 0}, "structure_from_the_learned_potentials": {"cell_angstrom": [10.5, 10.5, 28.0], "elements": "Si O Si O O Si Si O Si O O O O Si O Si O O O O Si O Si O O Si Si Si O O O O Si O O Si O O O Si O O O Si O Si O O O O O O O Si Si O O O O O O O Si Si Si O Si O O Si O O O Hf O O O Hf Hf O Hf O O O O O O O O O O Hf O O O Hf O O O Hf O O O O O Hf O O O Hf O Hf O Hf Hf O Hf O O O O O Hf Hf O Hf Hf O O O Hf O Hf Hf O O Hf O O O Hf O Hf Hf Li Ca Li Li O Li O O O Ca Li O Li", "tags": "0000110001101111111110100001111010101101010011010100110011100000000011001221112122121221222111111121221122212212212212111222111122122112212221111111111111111", "positions_angstrom": [[4.75, 7.036, 8.832], [2.42, 5.132, 6.086], [0.911, 1.338, 6.351], [9.968, 1.146, 5.582], [8.092, 0.879, 12.181], [7.427, 5.718, 9.514], [4.015, 5.354, 6.463], [6.361, 6.863, 9.042], [9.177, 10.267, 6.015], [10.099, 8.152, 9.846], [5.441, 1.069, 12.361], [8.077, 5.046, 8.184], [2.318, 3.048, 12.321], [5.102, 0.449, 10.927], [6.619, 4.607, 10.416], [9.606, 7.287, 11.144], [3.03, 4.583, 10.367], [8.762, 8.038, 12.297], [4.461, 1.369, 9.694], [2.134, 8.663, 9.775], [1.598, 4.702, 9.594], [4.184, 5.686, 8.072], [3.193, 8.375, 10.993], [8.884, 2.545, 8.296], [4.571, 6.675, 5.675], [6.017, 2.934, 6.438], [1.333, 4.062, 6.679], [6.882, 1.587, 12.936], [2.548, 8.062, 12.42], [7.671, 9.072, 14.163], [6.772, 1.163, 14.487], [9.097, 10.41, 7.655], [0.734, 3.508, 12.178], [2.568, 8.235, 5.694], [4.219, 9.647, 11.142], [8.727, 3.839, 7.323], [10.211, 10.062, 12.616], [6.573, 0.469, 10.109], [7.56, 3.459, 6.234], [9.291, 8.961, 13.697], [10.188, 4.301, 6.686], [7.143, 3.192, 12.702], [1.618, 2.688, 5.845], [0.97, 7.788, 9.047], [1.274, 6.197, 9.122], [9.633, 0.809, 11.742], [4.386, 8.223, 7.771], [10.44, 2.105, 12.316], [6.209, 0.022, 7.69], [9.745, 0.79, 10.118], [0.701, 8.116, 7.513], [10.209, 9.089, 5.494], [0.525, 4.033, 10.621], [3.356, 4.249, 11.965], [6.171, 10.5, 6.06], [0.667, 1.459, 7.95], [8.559, 6.218, 10.506], [6.336, 5.641, 13.02], [4.139, 7.212, 10.309], [5.818, 1.536, 5.599], [7.659, 10.104, 5.485], [1.819, 3.884, 8.201], [4.148, 8.184, 6.149], [5.887, 1.155, 8.8], [1.2, 8.951, 6.208], [4.926, 4.071, 6.046], [9.696, 1.158, 8.541], [5.078, 9.391, 5.559], [0.412, 6.596, 11.75], [6.26, 4.407, 12.016], [1.77, 10.483, 6.22], [5.759, 2.565, 8.009], [8.741, 6.381, 17.719], [4.297, 2.561, 22.091], [0.297, 9.565, 20.503], [3.285, 5.503, 12.93], [2.694, 6.211, 15.291], [5.758, 9.68, 15.142], [6.963, 7.811, 20.988], [1.545, 6.76, 17.927], [4.3, 6.06, 22.09], [3.154, 0.812, 22.513], [5.159, 3.92, 14.892], [5.596, 7.81, 22.461], [0.53, 4.575, 13.372], [0.299, 6.063, 20.502], [5.548, 9.564, 20.504], [1.708, 4.236, 18.908], [0.344, 4.311, 22.458], [8.073, 2.561, 20.699], [8.076, 6.062, 20.698], [1.476, 6.607, 13.433], [4.57, 6.093, 17.036], [7.03, 10.11, 16.634], [9.454, 1.489, 17.537], [2.67, 5.228, 17.182], [9.229, 2.566, 14.916], [3.711, 3.421, 17.291], [8.404, 4.312, 22.51], [10.407, 5.634, 18.364], [5.545, 2.562, 20.504], [3.155, 7.812, 22.512], [4.236, 0.769, 15.345], [6.61, 7.932, 18.763], [0.294, 2.56, 20.5], [9.549, 2.56, 22.087], [3.153, 4.312, 22.515], [4.635, 1.0, 17.993], [5.595, 4.31, 22.46], [9.552, 9.56, 22.091], [7.114, 0.848, 18.96], [9.548, 6.06, 22.088], [0.347, 0.812, 22.46], [6.706, 6.157, 17.822], [1.712, 4.312, 20.987], [2.825, 9.562, 20.7], [2.872, 0.322, 17.064], [5.548, 6.061, 20.503], [6.891, 4.362, 18.81], [1.963, 9.404, 16.072], [9.58, 3.789, 18.576], [8.406, 0.813, 22.515], [4.299, 9.562, 22.089], [6.962, 0.812, 20.989], [1.831, 0.994, 18.739], [8.553, 0.989, 15.786], [5.89, 9.826, 18.312], [7.026, 2.603, 16.67], [2.822, 2.562, 20.702], [2.826, 6.06, 20.701], [7.948, 2.629, 18.463], [5.595, 0.813, 22.462], [1.712, 0.811, 20.986], [4.871, 5.988, 14.917], [1.588, 1.694, 16.235], [8.074, 9.562, 20.707], [1.714, 7.811, 20.986], [6.759, 5.991, 15.826], [8.405, 7.809, 22.514], [0.346, 7.813, 22.459], [6.961, 4.311, 20.986], [4.6, 9.17, 16.876], [5.033, 2.448, 16.206], [0.736, 2.564, 17.953], [0.306, 8.566, 16.028], [7.624, 4.162, 14.855], [3.136, 7.959, 16.401], [0.284, 3.62, 15.066], [0.767, 4.416, 16.683], [4.469, 3.541, 9.498], [9.764, 10.061, 15.056], [5.153, 7.934, 14.406], [10.498, 7.846, 14.21], [1.285, 0.319, 14.375], [4.108, 2.5, 19.096], [4.834, 3.657, 11.808], [6.973, 7.526, 13.214]]}, "structure_after_r2SCAN": {"cell_angstrom": [10.5, 10.5, 28.0], "elements": "Si O Si O O Si Si O Si O O O O Si O Si O O O O Si O Si O O Si Si Si O O O O Si O O Si O O O Si O O O Si O Si O O O O O O O Si Si O O O O O O O Si Si Si O Si O O Si O O O Hf O O O Hf Hf O Hf O O O O O O O O O O Hf O O O Hf O O O Hf O O O O O Hf O O O Hf O Hf O Hf Hf O Hf O O O O O Hf Hf O Hf Hf O O O Hf O Hf Hf O O Hf O O O Hf O Hf Hf Li Ca Li Li O Li O O O Ca Li O Li", "tags": "0000110001101111111110100001111010101101010011010100110011100000000011001221112122121221222111111121221122212212212212111222111122122112212221111111111111111", "positions_angstrom": [[4.75, 7.036, 8.832], [2.42, 5.132, 6.086], [0.911, 1.338, 6.351], [9.968, 1.146, 5.582], [8.126, 0.963, 12.114], [7.425, 5.718, 9.504], [4.015, 5.354, 6.463], [6.361, 6.863, 9.042], [9.177, 10.267, 6.015], [10.076, 8.119, 9.806], [5.492, 1.112, 12.329], [8.077, 5.046, 8.184], [2.352, 3.074, 12.293], [5.122, 0.459, 10.922], [6.571, 4.587, 10.325], [9.611, 7.268, 11.129], [3.067, 4.593, 10.333], [8.784, 8.039, 12.271], [4.476, 1.384, 9.697], [2.124, 8.689, 9.757], [1.633, 4.716, 9.581], [4.184, 5.686, 8.072], [3.187, 8.405, 10.979], [8.884, 2.545, 8.296], [4.571, 6.675, 5.675], [6.017, 2.934, 6.438], [1.333, 4.062, 6.679], [6.932, 1.686, 12.874], [2.53, 8.126, 12.4], [7.695, 9.208, 14.04], [6.809, 1.304, 14.421], [9.097, 10.41, 7.655], [0.766, 3.523, 12.144], [2.568, 8.235, 5.694], [4.218, 9.675, 11.127], [8.727, 3.839, 7.323], [10.229, 10.06, 12.534], [6.583, 0.448, 10.09], [7.56, 3.459, 6.234], [9.313, 9.011, 13.655], [10.188, 4.301, 6.686], [7.201, 3.278, 12.599], [1.618, 2.688, 5.845], [0.97, 7.788, 9.047], [1.32, 6.208, 9.085], [9.662, 0.826, 11.708], [4.386, 8.223, 7.771], [10.527, 2.087, 12.259], [6.209, 0.022, 7.69], [9.766, 0.776, 10.092], [0.701, 8.116, 7.513], [10.209, 9.089, 5.494], [0.553, 4.038, 10.587], [3.378, 4.279, 11.935], [6.171, 10.5, 6.06], [0.667, 1.459, 7.95], [8.55, 6.188, 10.514], [6.366, 5.764, 12.849], [4.128, 7.238, 10.296], [5.818, 1.536, 5.599], [7.659, 10.104, 5.485], [1.819, 3.884, 8.201], [4.148, 8.184, 6.149], [5.887, 1.155, 8.8], [1.2, 8.951, 6.208], [4.926, 4.071, 6.046], [9.696, 1.158, 8.541], [5.078, 9.391, 5.559], [0.44, 6.595, 11.692], [6.266, 4.464, 11.954], [1.77, 10.483, 6.22], [5.759, 2.565, 8.009], [8.819, 6.608, 17.488], [4.376, 2.791, 21.866], [0.375, 9.794, 20.277], [3.299, 5.566, 12.839], [2.76, 6.373, 15.145], [5.767, 9.815, 14.991], [7.042, 8.041, 20.763], [1.606, 6.998, 17.685], [4.378, 6.289, 21.865], [3.232, 1.041, 22.288], [5.283, 4.072, 14.69], [5.674, 8.039, 22.235], [0.551, 4.597, 13.321], [0.378, 6.293, 20.277], [5.626, 9.793, 20.279], [1.79, 4.464, 18.692], [0.423, 4.54, 22.232], [8.152, 2.791, 20.474], [8.154, 6.291, 20.472], [1.486, 6.649, 13.416], [4.652, 6.273, 16.87], [7.077, 10.245, 16.454], [9.531, 1.679, 17.393], [2.748, 5.402, 17.017], [9.289, 2.614, 14.726], [3.773, 3.585, 17.034], [8.482, 4.541, 22.285], [10.478, 5.869, 18.142], [5.623, 2.792, 20.279], [3.234, 8.042, 22.287], [4.26, 0.943, 15.133], [6.692, 8.144, 18.556], [0.372, 2.79, 20.274], [9.627, 2.79, 21.862], [3.231, 4.542, 22.29], [4.707, 1.205, 17.757], [5.673, 4.54, 22.235], [9.63, 9.79, 21.866], [7.178, 1.062, 18.731], [9.627, 6.29, 21.862], [0.426, 1.042, 22.234], [6.783, 6.373, 17.629], [1.79, 4.541, 20.761], [2.904, 9.792, 20.475], [2.912, 0.55, 16.851], [5.626, 6.29, 20.278], [6.972, 4.586, 18.586], [2.01, 9.595, 15.913], [9.655, 4.026, 18.357], [8.484, 1.043, 22.29], [4.378, 9.791, 21.864], [7.04, 1.041, 20.764], [1.919, 1.235, 18.529], [8.62, 1.089, 15.689], [5.949, 10.03, 18.128], [7.118, 2.793, 16.486], [2.901, 2.792, 20.476], [2.905, 6.29, 20.475], [8.024, 2.851, 18.275], [5.674, 1.043, 22.236], [1.79, 1.04, 20.76], [4.952, 6.133, 14.77], [1.589, 1.889, 16.01], [8.152, 9.791, 20.481], [1.792, 8.041, 20.761], [6.84, 6.161, 15.627], [8.483, 8.038, 22.289], [0.425, 8.042, 22.233], [7.04, 4.541, 20.761], [4.644, 9.34, 16.699], [5.128, 2.594, 15.993], [0.788, 2.781, 17.774], [0.375, 8.684, 15.978], [7.78, 4.325, 14.726], [3.137, 8.129, 16.326], [0.442, 3.552, 14.972], [0.846, 4.598, 16.475], [4.659, 3.626, 9.62], [9.807, 10.128, 14.972], [5.212, 8.069, 14.203], [10.499, 7.874, 14.172], [1.3, 0.428, 14.218], [4.181, 2.7, 18.869], [4.852, 3.678, 11.78], [6.976, 7.657, 13.126]]}, "run_times": ["melt and quench of 2 cells with the learned potential PET-MAD, 64 runs (157 atoms): 1,968 to 5,883 s each on 4 vCPUs (AMD EPYC, Intel Xeon).", "r²SCAN relaxation, 127 runs (157 atoms): 94 to 970 s each on 16 vCPUs (AMD EPYC, Intel Xeon).", "HSE06 single point, 4 runs (157 atoms): 369 to 795 s each on 16 vCPUs (AMD EPYC, Intel Xeon)."]}